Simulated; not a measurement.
{"formula": "C14H17N3O3", "space_group": "P-1", "property": "Bader charges", "method": {"name": "r²SCAN+rVV10, with Bader's analysis of the density", "program": "our DFT code", "known_error": "In our tests on over 100 crystals, our DFT code's and VASP's mean charges of an element differed by 0.01 e in the median, and by about 0.3 e at most, in perchlorates, where our DFT code's match a calculation with all the electrons."}, "notes": ["Sites are numbered by element in the order of the structure's list, and are given only where an element's atoms differ by 0.05 e or more.", "A Bader charge is not an oxidation state: in a salt it's usually smaller, and in an alloy it also counts how the atoms share the space.", "Our own script averages the atoms' charges, and gives any maximum of the density on a bond between two like atoms of a non-metal or metalloid to those atoms."], "caution": "The crystal's structure or ground state is in some doubt; see the notes after the results.", "structure": {"cell": {"a": 6.99, "b": 9.62, "c": 10.08, "alpha": 68.04, "beta": 78.22, "gamma": 79.71}, "sites": [["C", "2i", -0.0196, 0.3006, 0.4382], ["C", "2i", 0.0605, 0.0247, 0.663], ["C", "2i", 0.1329, 0.9067, 0.3469], ["C", "2i", 0.1032, 0.8837, 0.7829], ["C", "2i", 0.1683, 0.7714, 0.4575], ["C", "2i", 0.1583, 0.282, 0.8736], ["C", "2i", 0.1819, 0.6289, 0.0286], ["C", "2i", 0.1718, 0.2331, 0.4479], ["C", "2i", 0.2113, 0.0972, 0.5583], ["C", "2i", 0.2799, 0.6973, 0.1083], ["C", "2i", 0.3021, 0.6418, 0.8818], ["C", "2i", 0.3156, 0.8606, 0.0197], ["C", "2i", 0.3102, 0.8084, 0.7922], ["C", "2i", 0.4178, 0.8799, 0.8656], ["H", "2i", 0.0514, 0.594, 0.6471], ["H", "2i", 0.1228, 0.1999, 0.8332], ["H", "2i", 0.1223, 0.4236, 0.0655], ["H", "2i", 0.1595, 0.3913, 0.7873], ["H", "2i", 0.1907, 0.6877, 0.2132], ["H", "2i", 0.1759, 0.9336, 0.0166], ["H", "2i", 0.2525, 0.9597, 0.2684], ["H", "2i", 0.2354, 0.5867, 0.8284], ["H", "2i", 0.3042, 0.2458, 0.9049], ["H", "2i", 0.2898, 0.2889, 0.369], ["H", "2i", 0.3627, 0.0485, 0.5646], ["H", "2i", 0.3893, 0.82, 0.6839], ["H", "2i", 0.4041, 0.8993, 0.0738], ["H", "2i", 0.4192, 0.6271, 0.131], ["H", "2i", 0.4249, 0.9998, 0.8026], ["H", "2i", 0.4504, 0.5856, 0.8965], ["H", "2i", 0.4305, 0.175, 0.1332], ["O", "2i", 0.1627, 0.4784, 0.1186], ["O", "2i", 0.4076, 0.6003, 0.5784], ["O", "2i", 0.4958, 0.7461, 0.3583], ["N", "2i", 0.0191, 0.2933, 0.9998], ["N", "2i", 0.0423, 0.1632, 0.1166], ["N", "2i", 0.3716, 0.7007, 0.4652]], "relaxed_in": "r²SCAN+rVV10", "starting_structure": "a measured one from the Crystallography Open Database"}, "values": {"mean_charges_e": {"C": 0.15, "H": 0.07, "O": -0.72, "N": -0.39}, "charges_of_unlike_sites_e": {"C1": 0.01, "C2": 0.0, "C3": 0.01, "C4": 0.65, "C5": 0.19, "C6": 0.33, "C7": 0.84, "C8": 0.01, "C9": -0.04, "C10": 0.01, "C11": 0.0, "C12": 0.01, "C13": 0.04, "C14": 0.0, "H1": 0.11, "H2": 0.03, "H3": 0.59, "H4": 0.05, "H5": 0.02, "H6": 0.01, "H7": 0.12, "H8": 0.03, "H9": 0.05, "H10": 0.09, "H11": 0.04, "H12": 0.01, "H13": 0.01, "H14": 0.02, "H15": 0.02, "H16": 0.04, "H17": 0.02, "O1": -1.18, "O2": -0.48, "O3": -0.49, "N1": -0.73, "N2": -0.82, "N3": 0.37}, "mean_basin_volumes_Å3": {"C": 8.8, "H": 5.8, "O": 15.8, "N": 9.9}}, "ground_state": {"method": "r²SCAN+rVV10", "program": "our DFT code", "energy_above_hull_meV_per_atom": 279, "magnetic_order": "none"}, "notes_on_the_results": {"notes": ["The basins leave out 2% of the cell, where the density is under 0.001 electrons per bohr³.", "The remaining notes are on the crystal's structure and ground state.", "Its volume ends 8% smaller than in the measured structure from which it began. The calculation leaves out thermal and zero-point expansion.", "In our tests on crystals of molecules, so narrow a gap in r²SCAN+rVV10 was typically 25 to 40% narrower than HSE06's, which may itself be too narrow."]}, "run_times": {"this_property": ["Our DFT code, r²SCAN+rVV10 single point with Bader charges (74 atoms, 72 k-points): 36 s on 16 vCPUs (AMD EPYC)."]}}